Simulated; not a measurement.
{"formula": "SiC", "crystal": "3C-SiC", "space_group": "F-43m", "property": "how much a point defect lowers the lattice thermal conductivity", "of": {"defect": "Y on C's site", "site": "4c (0.25, 0.25, 0.25)", "charge": 3, "unpaired_electrons": 0, "guest's_distance_from_that_site_in_r²SCAN_Å": 0.99, "masses_amu": {"Y": 88.9, "C": 12.0}, "1e20_per_cm3_as_percent_of_the_atoms": 0.1}, "series": ["Defects on C's site in 3C-SiC, at a charge of +3, as scatterers of heat", "Y on C's site in 3C-SiC, at each charge, as a scatterer of heat", "Y on C's site in different crystals, at a charge of +3, as a scatterer of heat"], "method": {"programs": "VASP 6.6.1 for the forces, phono3py 4.13 for three-phonon scattering and the Boltzmann equation, FourPhonon 1.3 for four-phonon scattering, and our own scripts for the sum over the three lowest branches, isotope scattering (by Tamura's formula), relaxations, force constants and T-matrix", "steps": ["The defect's spin and starting structure were taken from a separate search of ours in VASP, among several structures. By that search's energies in r²SCAN, set against HSE06's band edges, this is its stable charge for Fermi levels from 0.36 to 1.1 eV above the valence-band top, in a gap of 2.23 eV.", "It was relaxed in r²SCAN in supercells of 64 and 216 sites, and from r²SCAN's structure in HSE06 and in PBEsol in 64, each at that method's own lattice constants, in a uniform background charge. Since one k-point can distort a defect in the small supercell, r²SCAN relaxed it there with 4 symmetric ones, and the force that one alone then leaves was taken out of the other two methods' relaxations. Its distances and stretching constants are given for the large supercell in r²SCAN, and for the small one in the other two.", "In each of those, force constants were calculated for the guest and its first neighbours, and for any far-moved or spin-bearing atoms and their neighbours, by moves of ±0.02 Å, with symmetry used for equivalent atoms. In r²SCAN's small supercell that was done for the nearest 19 atoms, out to about the second neighbours, and every method takes the outer ones' part from there. HSE06 and PBEsol take the change from the small supercell to the large one from r²SCAN. Further out, to about 8 Å, the change in the force constants comes from the defect's strain and the pure crystal's third-order constants.", "Each phonon's rate of scattering is the T-matrix's, which holds to all orders for one defect in an endless crystal (after Mingo and others, 2010). It's averaged over the defect's orientations, multiplied by the concentration, and added to the phonon's other rates. A rate that is given for a frequency is a weighted mean over the phonons within about 12% of it, each scaled to it as the fourth power (or within about 20% and as the square, for the pure crystal's). So near a sharp resonance it can be far from the rate at that very frequency. Mass and bonds interfere, so their separate parts don't add up to the whole. A resonance here is a frequency at which one scattering channel's phase shift rises through an odd multiple of π/2, where that channel scatters as strongly as it can. It may be sharp or very broad, and is counted only if the shift goes on by at least 0.1π before it falls back. The shifts are found with the crystal's spectrum smoothed over about 0.2% of its highest frequency, so a resonance that needs a sharper feature of that spectrum, such as a flat band's edge, isn't counted. In 200 tests on coarser grids of frequencies and wavevectors, 96% gave the same result within 3%. In the others the lowest resonance moved by up to 60%, or was found on only one grid.", "The pure crystal was relaxed in each method, at 0 K and with no thermal expansion. HSE06's was relaxed in r²SCAN with the hybrid's change in the forces and stress added, as found in a supercell of 64 atoms.", "Its harmonic force constants come from moving each atom by ±0.02 Å, in r²SCAN in a supercell of 216 atoms. HSE06's and PBEsol's are those, plus the method's own difference from r²SCAN in 64 atoms. Each supercell has one k-point, away from Γ, and a cutoff of 420 eV. The dipoles' long-range part has VASP's Born charges in PBEsol, and the electronic permittivity in r²SCAN from our DFT code. It's multiplied by 1.02 in HSE06 and 0.92 in PBEsol, as fitted to their distant force constants.", "Its third- and fourth-order constants were fitted to the forces in small, randomly shaken supercells, in r²SCAN and in PBEsol. HSE06 has no fit of its own. It takes r²SCAN's, with the third order multiplied by 1.02, the ratio of the two methods' cubic forces in one shaken supercell.", "The conductivity is the lattice's alone, with three-phonon, four-phonon and natural isotope scattering, and is a mean over directions unless one is named. Relaxation times were summed over a mesh of 29,791 wavevectors, except in the three lowest branches, which our own script summed over 6,000 distinct ones that crowd towards Γ. There the three- and four-phonon rates are interpolated, with the three-phonon ones near Γ calculated on meshes two and four times as fine. For longer waves than were calculated, both are taken to fall as the square of the frequency. What the full solution of the Boltzmann equation adds to the relaxation times' result was taken from a mesh of 9,261 wavevectors, and the tunnelling between branches was added."], "known_error": "This method missed our pass mark against measurements at 300 K. For 11 impurities that give few free carriers, r²SCAN's added thermal resistivity is typically off by a factor of 1.6, either way, where the mark was 1.5. The worst three are off by 2.5 to 3, and the conductivity itself typically by 22%. Of 21 pairs of their samples that differ clearly, 15 are in the right order. A twelfth impurity gave no result. It's much worse for dopants that give free carriers. For five in Si, 3C-SiC and GaN, the measured added resistivity is typically four times r²SCAN's, and can be far more, probably because the carriers' own scattering is left out. So these values aren't those of a crystal with that many free carriers. The change in the force constants is cut off beyond the nearest atoms, in every method alike. Against r²SCAN's own forces for a frozen sound wave, on ten dopants, that put the bonds' part of the scattering off by about 10% in the middle of the acoustic band, and by a typical factor of 1.5 (2.7 at worst) at the lowest frequencies tested, either way. Against published calculations of 12 defects, r²SCAN's added resistivity is within 40% for nine. For three shallow dopants it's about two to four times smaller than theirs, which we haven't explained."}, "results": {"r²SCAN": {"mean_conductivity_at_300_K_without_free_carriers_W_per_m_K": {"pure": 477, "1e17 per cm³": 473, "1e18 per cm³": 446, "1e19 per cm³": 321, "1e20 per cm³": 128, "1e21 per cm³": 34.8}, "defects_per_cm3_that_lower_it_by": {"a tenth": 1.7e+18, "half": 2.5e+19}, "with_1e20_defects_per_cm3": {"fall_at_300_K_percent": 73, "added_thermal_resistivity_at_300_K_m_K_per_kW": 5.7, "conductivity_at_300_K_with_part_of_the_scattering_W_per_m_K": {"the change of mass alone": 195, "the change of the bonds alone": 168}, "other_conductivities_W_per_m_K": {"at 200 K": {"pure": 921, "with_defects": 164}, "at 400 K": {"pure": 317, "with_defects": 109}, "at 600 K": {"pure": 190, "with_defects": 84.9}, "with boundaries that limit free paths to 20 nm, at 300 K": {"pure": 37.9, "with_defects": 25.1}, "with boundaries that limit free paths to 100 nm, at 300 K": {"pure": 115, "with_defects": 46.8}, "with boundaries that limit free paths to 1000 nm, at 300 K": {"pure": 282, "with_defects": 67.3}}, "below_which_half_of_the_heat_is_carried_by_relaxation_times_at_300_K": {"frequency_THz": {"pure": 5.7}, "free_path_nm": {"pure": 470}}, "mean_scattering_rates_of_phonons_at_300_K_per_ns": {"2 THz": {"by_the_defects": 2.9, "by_their_mass_alone": 0.59, "by_their_bonds_alone": 0.64, "in_the_pure_crystal": 1.9}, "3 THz": {"by_the_defects": 380, "by_their_mass_alone": 4.2, "by_their_bonds_alone": 8.3, "in_the_pure_crystal": 9.2}, "4 THz": {"by_the_defects": 50, "by_their_mass_alone": 23, "by_their_bonds_alone": 230, "in_the_pure_crystal": 8.1}, "6 THz": {"by_the_defects": 130, "by_their_mass_alone": 330, "by_their_bonds_alone": 110, "in_the_pure_crystal": 25}, "8 THz": {"by_the_defects": 210, "by_their_mass_alone": 100, "by_their_bonds_alone": 220, "in_the_pure_crystal": 28}, "12 THz": {"by_the_defects": 180, "by_their_mass_alone": 66, "by_their_bonds_alone": 180, "in_the_pure_crystal": 100}}}, "lowest_resonance": {"frequency_THz": 2.8}, "the_guest's_neighbours": [{"to": "2 Si", "distance_Å": 2.42, "stretching_constant_eV_per_Å2": 14.4}, {"to": "4 C", "distance_Å": 2.53, "stretching_constant_eV_per_Å2": 3.0}, {"to": "2 Si", "distance_Å": 2.79, "stretching_constant_eV_per_Å2": 6.3}], "C's_neighbours_in_the_pure_crystal": [{"to": "4 Si", "distance_Å": 1.89, "stretching_constant_eV_per_Å2": 10.0}], "principal_stiffnesses_against_moving_that_atom_alone_eV_per_Å2": {"Y": [7.8, 18.7, 30.1], "C in the pure crystal": [25.4, 25.4, 25.4]}}, "HSE06": {"mean_conductivity_at_300_K_without_free_carriers_W_per_m_K": {"pure": 517, "1e17 per cm³": 512, "1e18 per cm³": 477, "1e19 per cm³": 326, "1e20 per cm³": 118, "1e21 per cm³": 31.1}, "defects_per_cm3_that_lower_it_by": {"a tenth": 1.4e+18, "half": 2e+19}, "with_1e20_defects_per_cm3": {"fall_at_300_K_percent": 77, "added_thermal_resistivity_at_300_K_m_K_per_kW": 6.5, "conductivity_at_300_K_with_part_of_the_scattering_W_per_m_K": {"the change of mass alone": 203, "the change of the bonds alone": 162}, "other_conductivities_W_per_m_K": {"at 200 K": {"pure": 986, "with_defects": 148}, "at 400 K": {"pure": 344, "with_defects": 102}, "at 600 K": {"pure": 207, "with_defects": 82.2}, "with boundaries that limit free paths to 20 nm, at 300 K": {"pure": 39.1, "with_defects": 25.7}, "with boundaries that limit free paths to 100 nm, at 300 K": {"pure": 121, "with_defects": 47.9}, "with boundaries that limit free paths to 1000 nm, at 300 K": {"pure": 305, "with_defects": 67.1}}, "below_which_half_of_the_heat_is_carried_by_relaxation_times_at_300_K": {"frequency_THz": {"pure": 5.8}, "free_path_nm": {"pure": 510}}, "mean_scattering_rates_of_phonons_at_300_K_per_ns": {"2 THz": {"by_the_defects": 19, "by_their_mass_alone": 0.6, "by_their_bonds_alone": 1.3, "in_the_pure_crystal": 1.9}, "3 THz": {"by_the_defects": 150, "by_their_mass_alone": 4.2, "by_their_bonds_alone": 200, "in_the_pure_crystal": 8.5}, "4 THz": {"by_the_defects": 47, "by_their_mass_alone": 23, "by_their_bonds_alone": 26, "in_the_pure_crystal": 7.4}, "6 THz": {"by_the_defects": 140, "by_their_mass_alone": 320, "by_their_bonds_alone": 120, "in_the_pure_crystal": 22}, "8 THz": {"by_the_defects": 220, "by_their_mass_alone": 100, "by_their_bonds_alone": 240, "in_the_pure_crystal": 28}, "12 THz": {"by_the_defects": 190, "by_their_mass_alone": 65, "by_their_bonds_alone": 190, "in_the_pure_crystal": 91}}}, "lowest_resonance": {"frequency_THz": 2.3}, "the_guest's_neighbours": [{"to": "2 Si", "distance_Å": 2.42, "stretching_constant_eV_per_Å2": 14.7}, {"to": "4 C", "distance_Å": 2.51, "stretching_constant_eV_per_Å2": 3.0}, {"to": "2 Si", "distance_Å": 2.77, "stretching_constant_eV_per_Å2": 6.8}], "C's_neighbours_in_the_pure_crystal": [{"to": "4 Si", "distance_Å": 1.88, "stretching_constant_eV_per_Å2": 10.5}], "principal_stiffnesses_against_moving_that_atom_alone_eV_per_Å2": {"Y": [7.9, 19.0, 31.6], "C in the pure crystal": [26.1, 26.1, 26.1]}}, "PBEsol": {"mean_conductivity_at_300_K_without_free_carriers_W_per_m_K": {"pure": 463, "1e17 per cm³": 459, "1e18 per cm³": 433, "1e19 per cm³": 308, "1e20 per cm³": 120, "1e21 per cm³": 33.3}, "defects_per_cm3_that_lower_it_by": {"a tenth": 1.7e+18, "half": 2.4e+19}, "with_1e20_defects_per_cm3": {"fall_at_300_K_percent": 74, "added_thermal_resistivity_at_300_K_m_K_per_kW": 6.2, "conductivity_at_300_K_with_part_of_the_scattering_W_per_m_K": {"the change of mass alone": 184, "the change of the bonds alone": 154}, "other_conductivities_W_per_m_K": {"at 200 K": {"pure": 892, "with_defects": 156}, "at 400 K": {"pure": 306, "with_defects": 101}, "at 600 K": {"pure": 182, "with_defects": 78.9}, "with boundaries that limit free paths to 20 nm, at 300 K": {"pure": 37.5, "with_defects": 24.5}, "with boundaries that limit free paths to 100 nm, at 300 K": {"pure": 113, "with_defects": 45.2}, "with boundaries that limit free paths to 1000 nm, at 300 K": {"pure": 279, "with_defects": 64.8}}, "below_which_half_of_the_heat_is_carried_by_relaxation_times_at_300_K": {"frequency_THz": {"pure": 5.5}, "free_path_nm": {"pure": 510}}, "mean_scattering_rates_of_phonons_at_300_K_per_ns": {"2 THz": {"by_the_defects": 3.5, "by_their_mass_alone": 0.7, "by_their_bonds_alone": 0.72, "in_the_pure_crystal": 2.6}, "3 THz": {"by_the_defects": 490, "by_their_mass_alone": 5.2, "by_their_bonds_alone": 10, "in_the_pure_crystal": 8.7}, "4 THz": {"by_the_defects": 55, "by_their_mass_alone": 32, "by_their_bonds_alone": 200, "in_the_pure_crystal": 7.2}, "6 THz": {"by_the_defects": 130, "by_their_mass_alone": 290, "by_their_bonds_alone": 160, "in_the_pure_crystal": 25}, "8 THz": {"by_the_defects": 200, "by_their_mass_alone": 85, "by_their_bonds_alone": 210, "in_the_pure_crystal": 32}, "12 THz": {"by_the_defects": 190, "by_their_mass_alone": 76, "by_their_bonds_alone": 190, "in_the_pure_crystal": 100}}}, "lowest_resonance": {"frequency_THz": 2.8}, "the_guest's_neighbours": [{"to": "2 Si", "distance_Å": 2.46, "stretching_constant_eV_per_Å2": 13.1}, {"to": "4 C", "distance_Å": 2.51, "stretching_constant_eV_per_Å2": 2.6}, {"to": "2 Si", "distance_Å": 2.78, "stretching_constant_eV_per_Å2": 6.2}], "C's_neighbours_in_the_pure_crystal": [{"to": "4 Si", "distance_Å": 1.89, "stretching_constant_eV_per_Å2": 10.1}], "principal_stiffnesses_against_moving_that_atom_alone_eV_per_Å2": {"Y": [7.0, 17.6, 28.6], "C in the pure crystal": [24.3, 24.3, 24.3]}}}, "agreement": "At 300 K, 1e20 of these defects per cm³ lower the mean conductivity by 73% in r²SCAN, 77% in HSE06 and 74% in PBEsol. So the methods agree closely on the added resistivity, whose largest value is 1.14 times the smallest. Beside that of the C that it replaces, the guest's mean stiffness is 26% lower in r²SCAN, 25% lower in HSE06 and 27% lower in PBEsol. In every method the changes of mass and of the bonds scatter about equally. The lowest resonance is at 2.8 THz in r²SCAN, 2.3 THz in HSE06 and 2.8 THz in PBEsol.", "structure": {"host": {"cell_in_Å": {"r²SCAN": {"a": 4.354}, "HSE06": {"a": 4.344}, "PBEsol": {"a": 4.358}}, "sites_in_r²SCAN": [["Si", "4a", 0.0, 0.0, 0.0], ["C", "4c", 0.25, 0.25, 0.25]], "starting_structure": "a measured one from the Crystallography Open Database"}, "the_guest's_place_in_r²SCAN_as_fractions_of_the_cell": [0.478, 0.249, 0.251], "nearby_atoms_in_r²SCAN_in_Å_from_the_guest_with_x_along_a_and_y_in_the_plane_of_a_and_b": [["Y", 0.0, 0.0, 0.0], ["Si", 0.55, 1.67, -1.67], ["Si", 0.56, -1.67, 1.67], ["C", 1.25, -0.02, 2.19], ["C", 1.25, -2.19, 0.02], ["C", 1.25, 2.2, -0.03], ["C", 1.25, 0.03, -2.2], ["Si", -2.31, -1.1, -1.11], ["Si", -2.31, 1.11, 1.1], ["Si", 2.38, 1.1, 1.09], ["Si", 2.38, -1.09, -1.1], ["C", -0.99, -2.08, -2.1], ["C", -0.99, 2.1, 2.08], ["C", -1.04, -2.26, 2.26], ["C", -1.04, 2.27, -2.27]]}, "notes": {"on all the methods": ["These values are for this defect alone, spread at random, with no clusters or precipitates. The higher concentrations may be far more than the crystal can dissolve.", "A charged defect comes with free carriers or with other defects that balance its charge, and their own scattering is left out, as is any heat that carriers conduct. For a shallow dopant, the free carriers can scatter more than the dopant does.", "The charge's pull on the ions is included only within the supercell. In 16 tests in r²SCAN, carrying it on to 11 Å by Coulomb's law typically raised the added resistivity by about 10% (from −4 to +21%), so it's probably a little low here, unless other charges screen that pull. The rates at the lowest frequencies typically rose by half, and at most nearly threefold, while some others fell. In 56 more tests it moved the lowest resonance by over 10% in about a tenth, and at most by a factor of two.", "In r²SCAN the guest has moved 1.0 Å off the site of the C that it replaces, so it isn't a plain substitution.", "Spin–orbit coupling is left out.", "In r²SCAN, the added resistivity at 1e20 per cm³ changes by 8.4% without the finest mesh of wavevectors, by relaxation times, and by 0.63% if the second neighbours' own force constants come from the strain alone.", "In the small supercell, one k-point leaves a force of up to 0.20 eV/Å in r²SCAN on the structure that was relaxed with several. So the defect feels its periodic images strongly there, and the other methods' differences from r²SCAN are less sure.", "The pure crystal's own force constants and scattering rates were calculated once beforehand, in 93 core-hours, which the runs below leave out.", "VASP prints its BRMIX warning once in a charged cell's first, rough run, since that starts from neutral atoms' density. That one is harmless."], "on HSE06": ["Left free, it lost some of the symmetry of r²SCAN's structure in the small supercell, but gained under 1 meV by that. The single k-point lacks that symmetry too and is the likely cause, so it was relaxed again with the symmetry held, and that is the structure used."]}, "run_times": ["r²SCAN relaxation in VASP, 2 runs (64 to 216 atoms): 291 to 886 s each on 32 vCPUs (AMD EPYC, Intel Xeon).", "r²SCAN relaxation in VASP (64 atoms): 39 s on 16 vCPUs (AMD EPYC).", "r²SCAN force constants in VASP (64 atoms): 1,419 s on 16 vCPUs (AMD EPYC).", "the change in the force constants, and the supercell's stability, 4 runs: 2 s each on 4 vCPUs (AMD EPYC, Intel Xeon).", "r²SCAN force constants in VASP, 5 runs (216 atoms): 755 to 1,378 s each on 32 vCPUs (AMD EPYC, Intel Xeon).", "the change in the force constants, matched between the supercells, 3 runs: 1 s each on 4 vCPUs (Intel Xeon).", "the T-matrix, and the Boltzmann equation in phono3py, 3 runs: 283 to 332 s each on 16 vCPUs (Intel Xeon).", "the scattering's phase shifts, for any resonances, 3 runs: 66 to 89 s each on 16 vCPUs (Intel Xeon).", "HSE06 relaxation in VASP, 2 runs (64 atoms): 253 to 363 s each on 16 vCPUs (AMD EPYC, Intel Xeon).", "HSE06 force constants in VASP (64 atoms): 1,653 s on 16 vCPUs (Intel Xeon).", "PBEsol relaxation in VASP (64 atoms): 137 s on 16 vCPUs (AMD EPYC).", "PBEsol force constants in VASP (64 atoms): 549 s on 16 vCPUs (AMD EPYC)."]}